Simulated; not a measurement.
{"formula": "Ti2Pd2AlSb", "space_group": "I-42d", "property": "point defect", "of": {"defect": "As on Sb's site"}, "method": {"name": "DD-RSH-CAM supercell at one k-point, with the atoms held where r²SCAN left them after a search in PBEsol, and corrected for its size", "program": "VASP 6.6.1, with our DFT code for the band gap and the permittivities, and pydefect 0.10.1 for the correction"}, "notes": ["Charges from +2 to −2 were calculated, in a supercell of 60 atoms whose images lie 11.4 Å apart. There, at one mean-value k-point, away from Γ, VASP relaxed 15 defect structures with PBEsol, and then, with r²SCAN, the best at each charge that the defect held. A relaxation stops, often at its first step in the second functional, once it is predicted to gain under 4 meV more in the first or 8 meV in the second, and that gain is counted. One that runs out of steps may have up to 50 meV left. The size correction (after Kumagai and Oba) uses a static permittivity of 27 to 28 by axis.", "An electron that might trap itself beside it wasn't sought. Only the nearest neighbours are listed, so longer bonds may be left out.", "The remaining notes are on the crystal's structure and ground state.", "In an intermetallic compound, boride, carbide or silicide of a transition metal, the gap in r²SCAN can be too wide as well as too narrow."], "structure": {"cell": {"a": 6.075, "c": 12.145}, "sites": [["Ti", "8c", 0, 0, 0.2448], ["Pd", "8d", 0.2383, 0.25, 0.125], ["Al", "4a", 0, 0, 0], ["Sb", "4b", 0, 0, 0.5]], "relaxed_in": "r²SCAN", "starting_structure": "a calculated one from the Open Quantum Materials Database"}, "values": {"host_band_gap_eV": 0.63, "stable_charges": [0], "transition_levels": []}, "ground_state": {"method": "r²SCAN", "program": "our DFT code", "energy_above_hull_meV_per_atom": 59, "magnetic_order": "none"}, "notes_on_the_results": {"notes": ["VASP then ran DD-RSH-CAM on one of the defect's structures and on the perfect cell, with the atoms held. Those are the states that were stable in r²SCAN or might become so, and the hybrid hasn't tested any other charge. The valence-band top is the perfect cell's highest level, moved by r²SCAN's step from its k-point to the true top, and the gap of 0.6 eV is DD-RSH-CAM's by our DFT code. These values leave out spin–orbit coupling, which narrows the ground state's gap by 0.03 eV. DD-RSH-CAM's share of exact exchange falls from 100% at short range to 5% at long range, which is the inverse of the crystal's electronic permittivity, and is half way between at 0.4 Å. Where a band edge is made of d levels whose shell isn't full, DD-RSH-CAM's gap can be far too wide: by 1 to 3 eV in the monoxides from MnO to NiO (Liu et al., 2020, J. Phys.: Condens. Matter 32, 015502). In our tests it is 0.7 eV too wide in TiO₂, whose shell is empty, and in LiCoO₂, whose cobalt has no moment, it is 6.5 eV where HSE06 gives 4.2.", "The defect is neutral at every Fermi level, with no level found in the gap. No positive state was found to be stable in the gap. No negative state was found to be stable in the gap.", "Counting from the valence-band top, the study from r²SCAN's energies, in HSE06's gap of 0.9 eV, has no level in the gap.", "At a charge of 0, it has 4 Pd at 2.61 Å and 6 Ti at 3.00 to 3.07 Å, where Sb had 4 Pd at 2.67 Å and 6 Ti at 3.04 to 3.10 Å."], "on_the_method": {"known_error": "This sort of defect wasn't checked systematically, but donors' levels deeper than 0.1 eV were 0.4 eV from measured ones on average, and anion vacancies' 0.2 eV."}}, "run_times": {"this_property": ["Our DFT code, r²SCAN DFPT permittivity and Born charges with their ground state (12 atoms, 200 k-points, further k-points of its own for the field's response): 51 s on 16 vCPUs (Intel Xeon).", "Our DFT code, RPA@r²SCAN dielectric matrix at one q-point with its ground state (12 atoms, 4 k-points, 935 empty bands, 150 eV screening cutoff): 14 s on 16 vCPUs (AMD EPYC).", "Our DFT code, DD-RSH-CAM single point (12 atoms, 75 k-points): 76 s on 16 vCPUs (Intel Xeon).", "Our DFT code, DD-RSH-CAM's screened stand-in single point with band energies (12 atoms, 75 k-points, bands at 2 k-points): 62 s on 16 vCPUs (AMD EPYC).", "Our DFT code, r²SCAN single point (12 atoms, 75 k-points): 6 s on 4 vCPUs (AMD EPYC).", "Our DFT code, HSE06 single point with band energies (12 atoms, 75 k-points, bands at 2 k-points): 3.9 min on 16 vCPUs (Intel Xeon).", "Our DFT code, r²SCAN single point with band energies (12 atoms, 75 k-points, bands at 4 k-points): 15 s on 4 vCPUs (Intel Xeon).", "Our DFT code, r²SCAN DFPT Γ-point phonons, permittivity and Born charges with their ground state (12 atoms, 200 k-points, further k-points of its own for the field's response): 2.5 min on 16 vCPUs (Intel Xeon).", "pydefect, finite-size charge corrections, 12 runs: 2 s each on 4 vCPUs (AMD EPYC), summing to 24 s.", "Its runs, timed or not, include those on the perfect crystal, and the semilocal search for the defect's structures."]}}